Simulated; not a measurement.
{"formula": "MoTeO6", "space_group": "R-3", "property": "lattice thermal conductivity", "of": {"temperature_K": 300}, "method": {"name": "the phonons' Boltzmann equation with three-phonon, four-phonon and isotope scattering, and wave-like tunnelling between branches, on forces from r²SCAN", "program": "The DFT code, phono3py 4.13 and FourPhonon 1.3, with our own scripts for the force constants", "known_error": "In our test of r²SCAN near 300 K on 44 crystals that are bonded in three dimensions, it lay typically 13% above single crystals' measured values and 50% above polycrystals', and one in ten was off by a factor of 2."}, "notes": ["The conductivity is a mean over directions, for the perfect lattice as it is at 0 K, whether or not that survives to this temperature.", "The force constants were fitted to the forces in 170 randomly displaced supercells, with Born charges found by perturbation theory with r²SCAN.", "The strongest bonds set the cubic forces' share, which says little of a loosely held atom.", "The carriers' medians are weighted by the heat that each mode carries, and that of the free path needn't be the product of the other two. These medians follow whichever modes still carry the heat, so more scattering can raise them.", "Branches are counted from the lowest at each wavevector.", "The phonons' mesh has 1,089 wavevectors, and a listed mode's share of the heat is that of all its equivalent wavevectors together. The modes nearest Γ also stand for the longer waves that the mesh misses, so their shares, and those of the lowest frequencies, depend on the mesh.", "Tunnelling between branches is in the conductivity, and is left out of the shares of the heat and of the medians.", "The grains' walls are taken to scatter every phonon. The values by axis within one grain include tunnelling.", "The crystal is taken as perfectly ordered, and any mixing of its elements on one kind of site, as in a solid solution, would usually lower the conductivity, and greatly if their masses differ widely.", "Wavevectors q are in the reciprocal axes of the conventional cell.", "The values leave out spin–orbit coupling.", "The remaining notes are on the crystal's structure and ground state.", "The gap in r²SCAN is typically 20 to 30% too narrow, by our tests."], "structure": {"cell": {"a": 5.05, "c": 13.12}, "sites": [["Mo", "3a", 0, 0, 0], ["Te", "3b", 0, 0, 0.5], ["O", "18f", -0.0002, 0.3927, 0.2506]], "relaxed_in": "r²SCAN", "starting_structure": "a calculated one from the Alexandria database"}, "values": {"conductivity_W_per_m_K": 21, "conductivity_by_axis_W_per_m_K": {"a": 18, "b": 18, "c": 25}, "isotopically_pure_conductivity_W_per_m_K": 21, "conductivity_in_100_nm_grains_W_per_m_K": 14, "conductivity_by_axis_within_one_100_nm_grain_W_per_m_K": {"a": 12, "b": 12, "c": 16}, "frequency_below_which_heat_is_carried_in_100_nm_grains_cm-1": {"50%": 109, "90%": 217}, "percent_of_heat_by_the_lowest_three_branches_in_100_nm_grains": 86, "lattice_thermal_diffusivity_mm2_per_s": 8.2, "isochoric_heat_capacity_MJ_per_m3_K": 2.5, "heat_carriers": {"median_free_path_nm": 33, "median_speed_km_per_s": 5.1, "median_lifetime_ps": 6.4, "percent_of_heat_capacity_that_carries_half_the_heat": 2.8}, "frequency_below_which_heat_is_carried_cm-1": {"50%": 95, "90%": 165}, "percent_of_heat_by_frequency_cm-1": {"0 to 50": 17, "50 to 100": 37, "100 to 150": 33, "150 to 200": 6, "200 to 250": 2, "250 to 300": 2, "over 300": 4}, "percent_of_heat_by_branch": {"1": 33, "2": 35, "3": 23, "4": 1, "5": 1, "6": 1, "7 to 24": 6}, "modes_that_carry_the_most_heat": [{"branch": 2, "at": "q = (1/11, 0, 0)", "equivalent_wavevectors": 6, "frequency_cm-1": 33, "speed_km_per_s": 5.6, "lifetime_ps": 70, "percent_of_heat": 4.1}, {"branch": 1, "at": "q = (1/11, 0, 0)", "equivalent_wavevectors": 6, "frequency_cm-1": 29, "speed_km_per_s": 5.4, "lifetime_ps": 61, "percent_of_heat": 3.4}, {"branch": 3, "at": "q = (0, 0, 1/3)", "equivalent_wavevectors": 2, "frequency_cm-1": 59, "speed_km_per_s": 6.8, "lifetime_ps": 68, "percent_of_heat": 2.9}, {"branch": 3, "at": "q = (1/11, 0, 0)", "equivalent_wavevectors": 6, "frequency_cm-1": 45, "speed_km_per_s": 7.4, "lifetime_ps": 23, "percent_of_heat": 2.4}, {"branch": 2, "at": "q = (0, 1/11, 1/3)", "equivalent_wavevectors": 6, "frequency_cm-1": 44, "speed_km_per_s": 4.8, "lifetime_ps": 48, "percent_of_heat": 2.2}, {"branch": 3, "at": "q = (1/11, 0, 1/3)", "equivalent_wavevectors": 6, "frequency_cm-1": 72, "speed_km_per_s": 6.3, "lifetime_ps": 20, "percent_of_heat": 1.5}, {"branch": 2, "at": "q = (1/11, 1/11, 1/3)", "equivalent_wavevectors": 6, "frequency_cm-1": 63, "speed_km_per_s": 5.8, "lifetime_ps": 22, "percent_of_heat": 1.1}, {"branch": 1, "at": "q = (0, 1/11, 1/3)", "equivalent_wavevectors": 6, "frequency_cm-1": 36, "speed_km_per_s": 3.5, "lifetime_ps": 43, "percent_of_heat": 1.1}], "heat_capacity_weighted_anharmonic_linewidth_percent_of_frequency": 1.8, "cubic_forces_at_classical_thermal_displacements_percent_of_harmonic": 13, "four_phonon_percent_of_heat_carrying_phonons_scattering": 4, "tunnelling_percent_of_conductivity": 2}, "ground_state": {"method": "r²SCAN", "program": "dft", "energy_above_hull_meV_per_atom": 56, "magnetic_order": "none"}, "notes_on_the_results": {"notes": ["The conductivity would be 4% higher without four-phonon scattering, and 2% lower in the relaxation-time approximation.", "Our own correction for the longest sound waves, which phono3py's mesh samples poorly, gives 9% of the conductivity.", "By the fitted force constants, the lowest optical mode at Γ is 174 cm⁻¹, moving the atoms mostly perpendicular to c, with 50% of its kinetic energy on O, 27% on Mo and 23% on Te; and the lowest mode of the waves that double the cell, at q = (0, 1/2, 1), is 69 cm⁻¹, with 54% of its kinetic energy on Te, 34% on Mo and 12% on O. A mode can be low because its atoms are heavy, so these shares needn't show which atom is held most loosely.", "A separate calculation of its harmonic spectrum, by frozen waves, found no imaginary mode at its own wavevectors."]}, "run_times": {"this_property": ["Drawing of randomly displaced supercells: 2 s on 4 vCPUs (Intel Xeon).", "r²SCAN single point, 106 runs: from 11 s (24 atoms, 24 k-points) to 29 s (40 atoms, 12 k-points) on 4 vCPUs (AMD EPYC), summing to 30 min.", "r²SCAN single point, 68 runs: from 5 s (40 atoms, 16 k-points) to 16 s (32 atoms, 24 k-points) on 16 vCPUs, summing to 10 min.", "r²SCAN DFPT permittivity and Born charges with their ground state (8 atoms, 162 k-points, further k-points of its own for the field's response): 12 s on 16 vCPUs (AMD EPYC).", "phono3py and FourPhonon, phonon Boltzmann transport with three-phonon scattering and randomly sampled four-phonon processes, after a fit of force constants to given forces (8 atoms, 1,089 three-phonon q-points): 4.3 min on 16 vCPUs (AMD EPYC).", "Together these used 5.9 vCPU-hours."]}}